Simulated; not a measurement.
{"formula": "MnRuIrSi", "space_group": "F-43m", "property": "Bader charges", "method": {"name": "r²SCAN, with Bader's analysis of the density", "program": "our DFT code", "known_error": "In our tests on over 100 crystals, our DFT code's and VASP's mean charges of an element differed by 0.01 e in the median, and by about 0.3 e at most, in perchlorates, where our DFT code's match a calculation with all the electrons."}, "notes": ["A Bader charge is not an oxidation state: in a salt it's usually smaller, and in an alloy it also counts how the atoms share the space.", "Our own script averages the atoms' charges, and gives any maximum of the density on a bond between two like atoms of a non-metal or metalloid to those atoms.", "Electrons between the atoms, as in an electride, count as an atom's unless the density has a maximum there.", "The values leave out spin–orbit coupling.", "The remaining notes are on the crystal's structure and ground state.", "r²SCAN can give a metal moments that are too large, or that the real one lacks, and can choose the wrong order."], "caution": "The crystal's structure or ground state is in some doubt; see the notes after the results.", "structure": {"cell": {"a": 5.933}, "sites": [["Mn", "4a", 0, 0, 0], ["Ru", "4c", 0.25, 0.25, 0.25], ["Ir", "4d", 0.75, 0.75, 0.75], ["Si", "4b", 0.5, 0.5, 0.5]], "relaxed_in": "r²SCAN", "starting_structure": "a calculated one from the Alexandria database"}, "values": {"mean_charges_e": {"Mn": 0.91, "Ru": -0.49, "Ir": -1.21, "Si": 0.79}, "mean_basin_volumes_Å3": {"Mn": 8.9, "Ru": 15.2, "Ir": 18.0, "Si": 10.1}}, "ground_state": {"method": "r²SCAN", "program": "our DFT code", "energy_above_hull_meV_per_atom": 10, "magnetic_order": "antiferromagnetic"}, "notes_on_the_results": {"notes": ["The remaining notes are on the crystal's structure and ground state.", "In its magnetic order, a distortion strains the crystal by up to 0.2% and shifts atoms by up to 0.03 Å, which is averaged out in the structure that is given."]}, "run_times": {"this_property": ["Our DFT code, r²SCAN single point with Bader charges (16 atoms, 1,024 k-points, spin-polarised): 78 s on 16 vCPUs (AMD EPYC)."]}}